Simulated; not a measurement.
{"formula": "Sr3Ga3TaSi2O14", "space_group": "P321", "property": "relaxed structure and ground state", "method": {"name": "BLYP", "program": "dft", "in_general": "The crystal is relaxed with density functional theory in a plane-wave PAW code, using BLYP, a GGA functional, with spin. DFT starts from a learned potential's guess (PET-MAD or PET-OMat) where that lies near the starting structure, and from the starting structure too where the guess goes far. A few collinear magnetic orders are tried wherever a moment survives, and the relaxation keeps the starting symmetry unless such an order lowers it. All this is at 0 K, for perfectly ordered crystals, without zero-point energy, spin–orbit coupling, a Hubbard U or long-range dispersion forces."}, "structure": {"cell": {"a": 8.503, "c": 5.165}, "sites": [["Sr", "3e", 0.4241, 0, 0], ["Ga", "3f", 0.7412, 0, 0.5], ["Ta", "1a", 0, 0, 0], ["Si", "2d", "1/3", "2/3", 0.5346], ["O", "2d", "1/3", "2/3", 0.2228], ["O", "6g", 0.0994, 0.221, 0.229], ["O", "6g", 0.1651, 0.6862, 0.6677]], "relaxed_in": "BLYP", "starting_structure": "a measured one from the Crystallography Open Database", "before_relaxation": {"space_group": "P321", "cell": {"a": 8.293, "c": 5.078}, "sites": [["Sr", "3e", 0.4292, 0, 0], ["Ga", "3f", 0.7464, 0, 0.5], ["Ta", "1a", 0, 0, 0], ["Si", "2d", "1/3", "2/3", 0.5341], ["O", "2d", "1/3", "2/3", 0.219], ["O", "6g", 0.0945, 0.2208, 0.2307], ["O", "6g", 0.1675, 0.6933, 0.669]]}}, "values": {"volume_Å3_per_atom": 14.06, "density_g_per_cm3": 4.79, "formation_energy_eV_per_atom": -2.76, "band_gap_eV": 3.77, "least_direct_gap_eV": 3.85, "magnetic_order": "none"}, "measured": ["Measured at an unlisted temperature: a = 8.293 Å and c = 5.078 Å (Takeda et al., Materials Research Bulletin 35, 245, 2000; COD 1526739). The relaxed volume is 6.9% larger. In the measured cell, the relaxed fractional coordinates put every atom within 0.06 Å of its measured place."], "notes_on_the_results": {"notes": ["Relaxed Sr₃Ga₃TaSi₂O₁₄: space group P321, 23 atoms in the primitive cell, 14.06 Å³ per atom, 4.79 g/cm³", "Neighbours: Sr has 8 O at 2.56 to 3.01 Å. Ga has 4 O (2 at 1.86 and 2 at 1.90 Å) [GaO₄ tetrahedron, angles 104 to 126°]. Ta has 6 O at 2.01 Å [TaO₆ octahedron, angles 87 to 95°]. Si has 4 O (1 at 1.61 and 3 at 1.67 Å) [SiO₄ tetrahedron, angles 104 to 114°]. O1 has 1 Si at 1.61 Å and 3 Sr at 2.79 Å. O2 has 1 Ga at 1.86 Å, 1 Ta at 2.01 Å (Ga–O–Ta 122°) and 1 Sr at 2.56 Å. O3 has 1 Si at 1.67 Å, 1 Ga at 1.90 Å (Si–O–Ga 128°) and 2 Sr at 2.60 and 3.01 Å. The shortest Ga–Si distance is 3.20 Å, Ga–Ta 3.39 Å, Sr–Si 3.50 Å, Sr–Ta 3.61 Å, Sr–Ga 3.73 Å and Ga–Ga 3.81 Å.", "Formation energy: −2.760 eV per atom, from fcc Sr (space group Fm-3m), α-Ga (space group Cmce), bcc Ta (space group Im-3m), Si (space group Fd-3m) and O₂ molecules.", "Magnetism: no moments survive from a start with parallel spins.", "Band gap (BLYP): 3.77 eV, indirect, from a point near k = (0, 0, 0.33) to Γ. The least direct gap is 3.85 eV, at Γ. Here k is in the reciprocal axes of the conventional cell."]}, "run_times": {"this_calculation": ["BLYP single point, 2 runs (23 atoms): 19 s (36 k-points, spin-polarised) and 25 s (175 k-points) on 4 vCPUs (AMD EPYC).", "BLYP relaxation (23 atoms, 36 k-points, 7 steps): 24 s on 4 vCPUs (AMD EPYC).", "BLYP single point with band energies (23 atoms, 36 k-points, bands at 58 k-points): 13 s on 16 vCPUs (AMD EPYC).", "BLYP single point with band energies (23 atoms, 36 k-points, bands at 32 k-points): 25 s on 4 vCPUs (AMD EPYC).", "Together these used 9.7 vCPU-minutes."]}}